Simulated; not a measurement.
{"material": "amorphous Zn₆₄Sn₂₉Ga₇ oxide", "family": "amorphous oxide semiconductors", "design": {"base": "Zn", "second": "Sn", "second_percent": 29, "third": "Ga", "third_percent": 7, "fourth": null, "fourth_percent": 0}, "nominal_atomic_percent": {"Ga": 3.01, "O": 56.99, "Sn": 12.47, "Zn": 27.53}, "method": "One cell of this glass, which learned potentials quenched from the melt and DFT then relaxed. One cell's values scatter about the glass's. Springs kept the hot anions from pairing. So fast a quench leaves more disorder than a real glass has, and the composition may really crystallise or unmix. VASP then calculated the cells in r²SCAN+rVV10 at one k-point, without spin. A cell counts as relaxed if no force is over 0.15 eV/Å. A learned potential proposes how the ions follow a strain or a field, and directions in which it slides are pinned. That can leave one cell's modulus a fifth too high. The moduli are Voigt's averages, an upper bound. Neighbours are counted within 1.32 times the cation's usual distance to its three nearest anions, and their means are over the cations. The mean bond length averages each kind of bond's median. The formation energy is from the elements' crystals and molecules, whose runs had their own cutoff and k-meshes, with no correction. The electrons' responses are plain r²SCAN's. ε∞ is from our DFT code, by perturbation theory on a 3×3×3 mesh, with the cells as VASP had relaxed them. The ions' part of κ is VASP's, with Born charges from a finite field at one k-point. The spectrum is VASP's, of independent electrons on a 3×3×3 mesh, with the empty bands raised by HSE06's shift. Tauc's line is fitted where α is 30,000 to 200,000 per cm, and no gap is given where it ends well below the cells' lowest transitions. The index is at 633 nm, from our DFT code's ε∞, with that spectrum's dispersion.", "check_against_measurements": {"summary": "Against measurements on dense films and bulk glasses of oxides and oxynitrides, this method's mean error, and its root-mean-square error in a change, were: density 1% low and 5% (45 cases); Young's modulus 18% low and 21% (29 cases); index 1% high and 3% (34 cases); dielectric constant κ 3% low and 37% (76 cases); Tauc gap 13% low and 23% (31 cases, and 1 with no value). Over amorphous materials of all sorts, they were 1% high and 2% for 50 bond lengths, and 1% high and 13% for 53 coordination numbers. No formation energy or thermal conductivity was compared. Those cases had ε∞ from VASP's finite field at one k-point, so the index and κ with our DFT code's ε∞ haven't been compared with measurements.", "properties": {"density": {"bar": "met", "least_change_taken_as_resolved": "12%"}, "Young's modulus": {"bar": "missed, with an error in a change of 21% (23% among films), against a bar of 11% and 64% for predicting no change", "least_change_taken_as_resolved": "26%"}, "refractive index": {"bar": "missed, with an error in a change of 4.1% among films, against a bar of 3.5% and 19% for predicting no change", "least_change_taken_as_resolved": "7%"}, "dielectric constant κ": {"bar": "missed, with an error in a change of 37% (45% among films), against a bar of 15% and 90% for predicting no change", "least_change_taken_as_resolved": "57%"}, "mean bond length": {"bar": "missed, with an error in a change of 2.7% among films, against a bar of 2% and 22% for predicting no change", "least_change_taken_as_resolved": "4%"}, "mean coordination number": {"bar": "missed, with an error in a change of 13% (15% among films), against a bar of 10% and 69% for predicting no change", "least_change_taken_as_resolved": "17%"}}}, "atoms_in_the_cell": {"Ga": 4, "O": 58, "Sn": 12, "Zn": 28}, "density_g_per_cm3": 6.178, "youngs_modulus_gpa": 116.928, "mean_coordination": 4.886, "mean_bond_length_angstrom": 2.012, "formation_energy_ev_per_atom": -1.699, "static_dielectric_constant": 15.534, "refractive_index": 2.135, "bulk_modulus_gpa": 106.88, "shear_modulus_gpa": 44.37, "electronic_dielectric_constant": 4.311, "hse06_gap_between_levels_at_gamma_ev": 2.2, "failures": [], "structure_from_the_learned_potential": {"cubic_cell_side_angstrom": 10.638, "positions_angstrom": {"Ga": [[4.109, 1.423, 2.058], [5.242, 3.974, 3.031], [7.357, 9.257, 2.459], [2.12, 3.894, 4.15]], "O": [[9.032, 9.132, 1.749], [3.913, 5.771, 7.346], [2.356, 1.938, 1.64], [1.114, 4.284, 2.629], [5.654, 1.305, 8.566], [4.082, 7.144, 2.262], [3.274, 2.501, 7.107], [5.291, 2.118, 3.39], [2.05, 7.603, 8.363], [0.51, 4.069, 5.13], [7.068, 7.242, 9.325], [1.848, 6.853, 5.343], [2.381, 2.093, 4.535], [8.072, 2.19, 10.174], [7.274, 9.094, 6.8], [10.609, 1.039, 5.296], [8.205, 3.095, 4.567], [0.235, 2.084, 7.86], [8.833, 3.953, 7.29], [8.945, 5.647, 4.624], [7.709, 9.951, 9.448], [6.013, 3.473, 6.446], [10.111, 8.784, 5.127], [5.634, 9.469, 3.077], [7.022, 7.545, 1.47], [7.559, 8.04, 4.177], [2.399, 8.811, 0.697], [0.636, 9.984, 3.01], [6.236, 5.305, 3.935], [1.16, 4.893, 7.943], [6.4, 4.301, 9.47], [0.65, 7.309, 2.228], [9.221, 5.087, 9.816], [2.414, 9.656, 5.887], [6.987, 6.156, 6.873], [4.39, 6.242, 10.014], [4.707, 7.846, 5.292], [2.604, 0.346, 9.113], [10.44, 9.831, 7.945], [7.75, 0.169, 4.104], [1.643, 5.61, 0.154], [7.91, 1.397, 7.175], [0.033, 0.175, 0.149], [4.776, 1.628, 0.329], [3.346, 0.066, 3.048], [3.204, 3.681, 9.736], [6.764, 3.515, 1.872], [10.204, 7.825, 10.344], [3.957, 4.229, 1.688], [5.156, 0.132, 5.78], [9.795, 6.863, 7.219], [4.354, 8.683, 7.976], [7.168, 0.437, 1.564], [9.411, 2.288, 2.486], [0.363, 3.071, 10.526], [5.296, 9.412, 10.341], [9.024, 5.211, 1.919], [3.782, 4.597, 4.441]], "Sn": [[0.358, 9.146, 1.186], [3.773, 1.875, 8.953], [10.347, 3.789, 8.746], [7.397, 1.863, 2.997], [6.216, 8.854, 8.532], [6.178, 9.267, 5.016], [3.134, 7.888, 6.556], [7.41, 4.69, 5.628], [2.677, 5.746, 8.98], [6.541, 0.746, 10.367], [2.025, 3.704, 0.872], [9.795, 4.111, 3.455]], "Zn": [[8.395, 6.099, 8.323], [10.285, 6.115, 0.719], [9.315, 2.17, 6.14], [3.314, 9.249, 9.655], [1.445, 2.158, 6.302], [0.12, 7.99, 8.479], [8.65, 10.398, 7.728], [7.885, 4.135, 0.391], [9.694, 1.706, 0.647], [7.352, 2.946, 8.381], [4.99, 4.316, 0.088], [2.392, 6.902, 1.44], [0.692, 0.561, 9.055], [8.291, 8.254, 0.048], [5.338, 7.424, 0.615], [4.148, 4.071, 6.352], [9.626, 10.348, 4.029], [6.111, 1.532, 6.488], [4.546, 6.456, 4.018], [0.454, 5.758, 6.239], [0.579, 10.0, 6.189], [3.862, 9.058, 2.345], [7.71, 6.404, 2.959], [5.702, 5.821, 8.37], [1.485, 0.998, 3.142], [3.464, 0.416, 5.002], [8.695, 7.63, 5.763], [0.791, 7.923, 4.05]]}}, "structure_relaxed_by_dft": {"cubic_cell_side_angstrom": 10.625, "positions_angstrom": {"Ga": [[4.1, 1.412, 2.068], [5.221, 3.972, 3.039], [7.337, 9.225, 2.438], [2.117, 3.909, 4.142]], "O": [[9.026, 9.132, 1.747], [3.903, 5.766, 7.331], [2.34, 1.92, 1.636], [1.1, 4.274, 2.619], [5.664, 1.307, 8.551], [4.086, 7.126, 2.258], [3.277, 2.487, 7.092], [5.285, 2.11, 3.411], [2.046, 7.591, 8.357], [0.506, 4.062, 5.132], [7.046, 7.242, 9.301], [1.849, 6.851, 5.336], [2.39, 2.108, 4.527], [8.067, 2.189, 10.164], [7.27, 9.099, 6.781], [10.606, 1.042, 5.261], [8.191, 3.096, 4.563], [0.233, 2.078, 7.842], [8.819, 3.957, 7.268], [8.948, 5.65, 4.614], [7.718, 9.945, 9.435], [6.016, 3.478, 6.452], [10.082, 8.775, 5.126], [5.611, 9.456, 3.052], [7.026, 7.518, 1.448], [7.539, 8.033, 4.161], [2.405, 8.785, 0.703], [0.639, 9.951, 3.015], [6.238, 5.302, 3.938], [1.156, 4.882, 7.931], [6.394, 4.299, 9.459], [0.65, 7.282, 2.227], [9.209, 5.081, 9.801], [2.419, 9.663, 5.918], [6.981, 6.172, 6.856], [4.38, 6.219, 10.005], [4.708, 7.853, 5.297], [2.611, 0.334, 9.095], [10.438, 9.821, 7.936], [7.723, 0.18, 4.126], [1.633, 5.594, 0.149], [7.915, 1.404, 7.16], [0.059, 0.169, 0.158], [4.776, 1.634, 0.333], [3.332, 0.061, 3.069], [3.198, 3.668, 9.717], [6.74, 3.508, 1.868], [10.193, 7.814, 10.331], [3.934, 4.217, 1.689], [5.15, 0.138, 5.784], [9.774, 6.854, 7.218], [4.351, 8.655, 7.989], [7.168, 0.44, 1.572], [9.398, 2.272, 2.495], [0.355, 3.06, 10.507], [5.307, 9.424, 10.338], [9.005, 5.189, 1.911], [3.786, 4.605, 4.436]], "Sn": [[0.364, 9.122, 1.188], [3.777, 1.866, 8.937], [10.328, 3.782, 8.729], [7.38, 1.862, 3.003], [6.216, 8.866, 8.512], [6.168, 9.275, 4.992], [3.132, 7.883, 6.555], [7.409, 4.695, 5.626], [2.671, 5.733, 8.968], [6.54, 0.746, 10.361], [2.016, 3.686, 0.865], [9.782, 4.103, 3.449]], "Zn": [[8.375, 6.094, 8.324], [10.271, 6.095, 0.712], [9.315, 2.172, 6.117], [3.313, 9.228, 9.65], [1.442, 2.172, 6.29], [0.119, 7.982, 8.466], [8.654, 10.388, 7.704], [7.878, 4.127, 0.389], [9.688, 1.688, 0.655], [7.33, 2.942, 8.362], [4.986, 4.287, 0.093], [2.396, 6.859, 1.451], [0.697, 0.564, 9.043], [8.287, 8.249, 0.033], [5.328, 7.405, 0.612], [4.149, 4.066, 6.343], [9.595, 10.327, 4.011], [6.123, 1.536, 6.461], [4.55, 6.462, 4.024], [0.444, 5.761, 6.229], [0.573, 9.992, 6.169], [3.828, 9.051, 2.318], [7.706, 6.391, 2.953], [5.687, 5.823, 8.362], [1.474, 0.991, 3.158], [3.459, 0.443, 5.019], [8.664, 7.624, 5.766], [0.786, 7.925, 4.046]]}}, "run_times": ["r²SCAN response to a field in our DFT code, 4 runs (100 to 102 atoms): 27 to 34 s each on one H100."]}